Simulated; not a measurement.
{"formula": "CsHfSe2F", "space_group": "P2_1/m", "property": "relaxed structure and formation energy", "method": {"name": "r²SCAN+rVV10", "program": "dft"}, "notes": ["The values with spin–orbit coupling rest on a further run, with no atom moved. All the others leave it out.", "The hull is built from a list of measured and predicted phases of these elements, in the same method. Most of those were relaxed by a learned potential and then loosely by DFT, which in a few left the potential's cell as it was.", "In our tests the cohesive energies of 22 transition metals missed by 0.4 eV per atom on average, and a compound carries its elements' errors in proportion.", "A label such as Se1 counts that element's sites, in the structure's order.", "The formation energy is relative to bcc Cs, hcp Hf, trigonal Se and F₂ molecules.", "Our list of phases has no other structure of this formula, so none was compared.", "The gap in r²SCAN+rVV10 is typically 20 to 30% too narrow, by our tests."], "caution": "Some of these results are doubtful; see the notes after them.", "structure": {"cell": {"a": 8.323, "b": 3.872, "c": 9.201, "beta": 110.03}, "sites": [["Cs", "2e", 0.1654, 0.25, 0.2874], ["Hf", "2e", 0.3478, 0.25, 0.8145], ["Se", "2e", 0.6187, 0.25, 0.3641], ["Se", "2e", 0.6884, 0.25, 0.987], ["F", "2e", 0.0962, 0.25, 0.7239]], "relaxed_in": "r²SCAN+rVV10", "before_relaxation": {"source": "a guess, made by putting other elements into a known structure and scaling its cell", "space_group": "P2_1/m", "cell": {"a": 8.077, "b": 4.009, "c": 9.411, "beta": 108}, "sites": [["Cs", "2e", 0.1862, 0.25, 0.3015], ["Hf", "2e", 0.3274, 0.25, 0.8214], ["Se", "2e", 0.6464, 0.25, 0.369], ["Se", "2e", 0.692, 0.25, 0.9677], ["F", "2e", 0.053, 0.25, 0.7519]]}}, "values": {"formation_energy_eV_per_atom": -2.262, "energy_above_hull_meV_per_atom": 0, "cohesive_energy_eV_per_atom": 5.01, "band_gap_eV": 1.77, "gap_is_direct": true, "least_direct_gap_eV": 1.77, "density_g_per_cm3": 5.82, "volume_Å3_per_atom": 27.86, "magnetic_order": "none", "formation_energy_with_spin_orbit_eV_per_atom": -2.261, "band_gap_with_spin_orbit_eV": 1.68, "least_direct_gap_with_spin_orbit_eV": 1.68, "dimensions_of_bonding": 3, "is_polar": false, "nearest_neighbours_Å": {"Hf–F": 1.97, "Hf–Se": 2.62, "Cs–F": 2.89}, "neighbours": {"Cs": "2 F at 2.89 Å (84° apart) and 5 Se (1 at 3.59, 2 at 3.65 and 2 at 3.70 Å) [1 more Se at 3.99 Å]", "Hf": "1 F at 1.97 Å and 5 Se (2 at 2.62, 1 at 2.73 and 2 at 2.75 Å) [HfFSe₅ octahedron, angles 86 to 95°]", "Se1": "2 Hf at 2.62 Å (95° apart) and 3 Cs (1 at 3.59 and 2 at 3.65 Å)", "Se2": "3 Hf (1 at 2.73 and 2 at 2.75 Å) and 2 Cs at 3.70 Å", "F": "1 Hf at 1.97 Å and 2 Cs at 2.89 Å"}, "shortest_distances_of_other_pairs_Å": {"Cs–Cs": 3.87, "Hf–Hf": 3.87}, "lowest_mixture_of_other_formulas": [{"formula": "Cs2HfSe3", "space_group": "Cmcm", "share_of_atoms": 0.48, "formation_energy_eV_per_atom": -1.623, "structure_is_by_analogy": true}, {"formula": "CsHfF5", "space_group": "Cmce", "share_of_atoms": 0.28, "formation_energy_eV_per_atom": -3.917, "structure_is_by_analogy": true}, {"formula": "HfSe2", "space_group": "P-3m1", "share_of_atoms": 0.24, "formation_energy_eV_per_atom": -1.545, "structure_is_from": "the Materials Project"}], "energy_above_that_mixture_meV_per_atom": -15}, "notes_on_the_results": {"notes": ["DFT reaches this structure both by itself and after a learned potential has taken the relaxation's first steps. No distortion of lower symmetry was looked for, except any that an order of spins or orbitals brings, so the crystal may be unstable against one.", "The crystal's relaxation moved far from the starting structure.", "Through its 5 Se and 1 F, Hf shares edges with 4 Hf. That count leaves out Cs.", "No moments survive from a start with parallel spins.", "The band gap is direct, at Γ. The conduction bands are as low at a point near k = (0.17, 0, 0.17), to within 0.01 eV. Here k is in the reciprocal axes of the conventional cell."], "on_the_method": {"known_error": "On compounds with a large volume per atom in our tests, it missed measured formation enthalpies by 0.06 eV per atom and volumes by 1.7% on average. Its competing phases and elements may have used any of our builds. Put on one zero, their energies agreed within 0.13 meV per atom in nine of ten, but about one magnetic run in fifty ended in another state."}}, "run_times": {"relaxation_and_ground_state": ["The learned potential PET-MAD, first guess at the structure, which DFT may not use (10 atoms): 11 s on 4 vCPUs (AMD EPYC).", "r²SCAN+rVV10 single point, 3 runs (10 atoms): from 7 s (30 k-points) to 28 s (36 k-points, spin-polarised) on 4 vCPUs, summing to 62 s.", "r²SCAN+rVV10 single point (10 atoms, 144 k-points): 8 s on 16 vCPUs (Intel Xeon).", "r²SCAN+rVV10 relaxation, 2 runs (10 atoms, 36 k-points): 14 s (11 steps) and 20 s (9 steps) on 16 vCPUs (Intel Xeon).", "r²SCAN+rVV10 relaxation (10 atoms, 24 k-points, 8 steps): 27 s on 4 vCPUs (Intel Xeon).", "r²SCAN+rVV10 single point with band energies (10 atoms, 36 k-points, bands at 89 k-points): 17 s on 16 vCPUs (Intel Xeon).", "r²SCAN+rVV10 single point with band energies (10 atoms, 36 k-points, bands at 31 k-points): 13 s on 4 vCPUs (AMD EPYC).", "r²SCAN+rVV10+SOC single point with band energies (10 atoms, 30 k-points, bands at 11 k-points): 15 s on 16 vCPUs (Intel Xeon).", "Together these used 27 vCPU-minutes."]}}